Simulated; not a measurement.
{"material": "Co(0001) on Zr-ended SrZrO₃(010) (orthorhombic perovskite structure)", "family": "metal films on oxides and halides", "design": {"metal": "Co(0001)", "substrate": "SrZrO3(010):Zr"}, "interface": "Co(0001) on Zr-ended SrZrO₃(010) (orthorhombic perovskite structure)", "metal_structure": "hcp", "model": "A clean film on a clean face, at 0 K. It is strained to a common cell with at least six of its atoms to a layer, and never to a smaller one or a multiple of that, even where the two lattices match, so it usually meets the face at many different sites. The work of adhesion is the work to part them, or twice the metal's surface energy if that is less. The contact angle follows from it by the Young–Dupré equation.", "method": "r²SCAN+rVV10 with PAW at 450 eV, in the DFT code. The learned potential PET-MAD searched for the face's reconstruction and the film's placing, and DFT relaxed the lowest that it found, with the ceramic's lower half held and the film's outer layers rigid. There is no dipole correction. Each material's crystal and surface energy, and an insulator's band edges, were calculated once beforehand, and aren't among this design's timed runs.", "check_against_measurements": {"summary": "The work of adhesion was compared with published wetting, mostly read at second hand (Harding 1970, Ogino 1973, Li 1992, Gladkikh 2015, and others). Nearly all is of liquid drops, whose works were divided by 0.78, the median ratio of the liquids' measured tensions to the calculated surface energies. On 46 pairs, changes were 0.73 J/m² off, against 0.84 for predicting none, but changes of substrate alone were no better than predicting none, and Fe, Co and Ni on silica came out about 1 J/m² too low. So the least change is supported only for a change of metal. A single contact angle, fitted to all pairs, does better, at 0.60. Pairs that reacted in the laboratory were left out, though some are allowed here, such as Ti on MgO. The angle was not scored, and the height and the barrier are unchecked. Three pairs that were found later, on Y₂O₃ and BaTiO₃, were missed by 0.4 to 0.6 J/m², and leave those figures nearly as they are. Only 16 of the listed crystals were compared, so the rest are unchecked, as are films of Sb, Bi and compounds.", "properties": {"work of adhesion": {"bar": "missed, with an error in a change of 0.73 J/m² where at most 0.45 was allowed, and 73% of signs right where 80% were needed", "least_change_taken_as_resolved": "0.8 J/m²"}}, "failed": {"a work of adhesion's change between two substrates": "an error in a change of 0.68 J/m², against a bar of 0.45 and 0.60 for predicting no change"}}, "warnings": ["This face's ending names its highest atoms, or an ionic crystal's highest cation, which needn't make up its whole outer plane.", "The pair was screened for reactions by a potential with no spin, which can miss this metal's."], "work_of_adhesion_J_per_m2": 1.45, "work_to_part_J_per_m2": 1.45, "work_to_part_before_sides_relax_J_per_m2": 2.21, "work_to_part_by_PET_MAD_J_per_m2": 1.54, "given_back_as_sides_relax_J_per_m2": {"film": 0.27, "ceramic": 0.49}, "contact_angle_degrees": 116, "metal_surface_energy_J_per_m2": 2.55, "ceramic_surface_energy_mean_of_both_faces_J_per_m2": 1.45, "first_layer_above_highest_ceramic_atom_angstrom": 1.58, "first_layer_to_nearest_ceramic_atom": {"Co–Sr": {"least_angstrom": 4.31, "mean_angstrom": 4.81, "film_atoms": 20, "film_atoms_near_the_least": 9, "near_means_within_angstrom": 0.35}, "Co–O": {"least_angstrom": 1.96, "mean_angstrom": 2.64, "film_atoms": 20, "film_atoms_near_the_least": 9, "near_means_within_angstrom": 0.35}, "Co–Zr": {"least_angstrom": 2.69, "mean_angstrom": 3.1, "film_atoms": 20, "film_atoms_near_the_least": 10, "near_means_within_angstrom": 0.35}}, "in_the_top_angstrom_of_a_cell_of_the_bare_face": "4 O and 2 Zr", "area_angstrom2": 100.9, "film_principal_strains": [-0.0011, -0.0396], "angle_as_laid_between_film_shortest_in_plane_bond_and_face_shortest_repeat_degrees": 13.9, "k_mesh": [3, 2, 1], "electron_barrier_with_HSE06_edges_eV": 2.01, "ceramic_HSE06_gap_on_its_mesh_eV": 5.34, "barrier_range_over_the_middle_atoms_eV": 0.45, "barrier_definition": "The bulk's HSE06 conduction edge, lined up on the electrostatic potential at the slab's middle atoms, less the slab's r²SCAN+rVV10 Fermi level. The range is the span of those atoms' line-ups. That span is between single sites of a thin, relaxed slab, and isn't the mean's error. In 173 test designs the innermost atoms alone moved the mean by at most about 0.25 eV.", "bulk_HSE06_and_r2SCAN_edges_seconds_on_16_CPUs": 61, "crystals": ["SrZrO₃ is indexed in Pnma, with a = 5.824 Å, b = 8.187 Å, c = 5.776 Å, as DFT relaxed it. It started from the Crystallography Open Database's entry 1528398, which PET-MAD relaxed first."], "structure_relaxed_by_PET_MAD": {"cell_angstrom": [[5.776, 5.824, 0.0], [-11.552, 5.824, 0.0], [0.0, 0.0, 25.417]], "elements": ["Sr", "Sr", "Sr", "Sr", "Sr", "Sr", "O", "O", "O", "O", "O", "O", "O", "O", "O", "O", "O", "O", "Zr", "Zr", "Zr", "Zr", "Zr", "Zr", "O", "O", "O", "O", "O", "O", "Sr", "Sr", "Sr", "Sr", "Sr", "Sr", "O", "O", "O", "O", "O", "O", "O", "O", "O", "O", "O", "O", "Zr", "Zr", "Zr", "Zr", "Zr", "Zr", "O", "O", "O", "O", "O", "O", "Co", "Co", "Co", "Co", "Co", "Co", "Co", "Co", "Co", "Co", "Co", "Co", "Co", "Co", "Co", "Co", "Co", "Co", "Co", "Co", "Co", "Co", "Co", "Co", "Co", "Co", "Co", "Co", "Co", "Co", "Co", "Co", "Co", "Co", "Co", "Co", "Co", "Co", "Co", "Co", "Co", "Co", "Co", "Co", "Co", "Co", "Co", "Co", "Co", "Co", "Co", "Co", "Co", "Co", "Co", "Co", "Co", "Co", "Co", "Co", "Co", "Co", "Co", "Co", "Co", "Co", "Co", "Co", "Co", "Co", "Co", "Co", "Co", "Co", "Co", "Co", "Co", "Co", "Co", "Co"], "positions_angstrom": [[-2.788, 6.077, 5.641], [-8.565, 6.077, 5.641], [2.988, 6.077, 5.641], [-5.876, 8.989, 5.641], [-0.1, 3.165, 5.641], [-5.876, 3.165, 5.641], [-2.477, 8.567, 5.5], [-8.253, 8.567, 5.5], [-2.477, 2.742, 5.5], [-6.187, 5.655, 5.5], [5.365, 5.655, 5.5], [-0.411, 5.655, 5.5], [-4.083, 10.456, 7.201], [1.693, 4.632, 7.201], [-4.083, 4.632, 7.201], [-4.581, 7.544, 7.201], [1.195, 1.72, 7.201], [1.195, 7.544, 7.201], [-2.894, 8.767, 7.485], [2.882, 2.943, 7.485], [-2.894, 2.943, 7.485], [-5.77, 5.855, 7.485], [0.006, 0.031, 7.485], [0.006, 5.855, 7.485], [-1.654, 7.069, 7.846], [-7.43, 7.069, 7.846], [-1.654, 1.245, 7.846], [-7.01, 4.157, 7.846], [-7.01, 9.982, 7.846], [-1.234, 4.157, 7.846], [-8.642, 5.618, 9.574], [2.894, 5.655, 9.61], [-2.843, 5.677, 9.533], [-0.04, 8.566, 9.555], [-5.778, 8.592, 9.615], [-0.008, 2.807, 9.574], [-3.325, 8.839, 9.563], [2.422, 2.993, 9.622], [-3.37, 3.072, 9.627], [-5.303, 5.865, 9.619], [-11.068, 5.944, 9.619], [0.441, 5.886, 9.561], [-7.065, 4.248, 11.139], [-7.143, 10.098, 11.136], [-1.421, 4.307, 11.134], [-1.548, 7.186, 11.0], [-7.381, 7.173, 11.097], [-1.46, 1.378, 11.064], [-5.925, 5.887, 11.6], [-11.587, 5.737, 11.65], [-0.099, 5.828, 11.595], [-2.804, 8.677, 11.612], [2.931, 2.926, 11.673], [-2.736, 2.795, 11.594], [-4.558, 7.488, 11.809], [1.357, 1.523, 12.271], [1.384, 7.365, 11.818], [-4.162, 10.302, 11.84], [1.461, 4.443, 11.857], [-4.022, 4.772, 12.656], [-8.672, 8.803, 14.227], [-10.389, 10.466, 13.786], [-0.692, 6.478, 14.116], [-2.933, 5.856, 13.893], [-4.691, 7.637, 13.738], [-6.446, 9.395, 14.035], [-8.132, 11.12, 14.064], [-9.936, 12.914, 13.736], [-2.374, 8.203, 14.149], [-4.137, 10.024, 13.775], [-5.891, 11.694, 14.204], [-7.57, 13.443, 14.076], [2.248, 9.386, 14.043], [-0.143, 8.758, 14.062], [-1.788, 10.542, 14.029], [-3.539, 12.356, 13.894], [-5.252, 13.965, 13.884], [-12.732, 9.949, 13.986], [0.523, 11.079, 14.047], [-7.0, 7.059, 14.045], [-7.349, 8.356, 16.015], [-9.162, 10.163, 15.986], [-10.842, 11.842, 15.881], [-1.635, 5.448, 15.94], [-3.38, 7.181, 15.929], [-5.048, 8.936, 15.842], [-6.839, 10.676, 15.994], [-8.575, 12.457, 15.932], [-1.03, 7.796, 16.014], [-2.801, 9.554, 15.952], [-4.472, 11.253, 15.948], [-6.247, 13.067, 15.997], [-7.973, 14.778, 15.944], [1.278, 8.343, 15.917], [-0.474, 10.121, 15.95], [-2.219, 11.878, 15.901], [-3.956, 13.584, 15.978], [-11.422, 9.535, 15.849], [1.851, 10.707, 16.028], [-5.662, 6.627, 15.918], [-8.732, 8.773, 17.914], [-10.465, 10.52, 17.914], [-0.646, 6.443, 17.914], [-2.956, 5.861, 17.914], [-4.689, 7.608, 17.914], [-6.422, 9.355, 17.914], [-8.154, 11.103, 17.914], [-9.887, 12.85, 17.914], [-2.378, 8.19, 17.914], [-4.111, 9.938, 17.914], [-5.844, 11.685, 17.914], [-7.577, 13.432, 17.914], [2.242, 9.355, 17.914], [-0.068, 8.773, 17.914], [-1.801, 10.52, 17.914], [-3.534, 12.268, 17.914], [-5.266, 14.015, 17.914], [-12.775, 9.938, 17.914], [0.51, 11.103, 17.914], [-6.999, 7.026, 17.914], [-7.384, 8.384, 19.917], [-9.117, 10.132, 19.917], [-10.85, 11.879, 19.917], [-1.608, 5.472, 19.917], [-3.341, 7.22, 19.917], [-5.074, 8.967, 19.917], [-6.807, 10.714, 19.917], [-8.539, 12.462, 19.917], [-1.03, 7.802, 19.917], [-2.763, 9.549, 19.917], [-4.496, 11.297, 19.917], [-6.229, 13.044, 19.917], [-7.962, 14.791, 19.917], [1.28, 8.384, 19.917], [-0.453, 10.132, 19.917], [-2.186, 11.879, 19.917], [-3.919, 13.626, 19.917], [-11.428, 9.549, 19.917], [1.858, 10.714, 19.917], [-5.651, 6.637, 19.917]]}, "structure_relaxed_by_DFT": {"cell_angstrom": [[5.776, 5.824, 0.0], [-11.552, 5.824, 0.0], [0.0, 0.0, 25.417]], "elements": ["Sr", "Sr", "Sr", "Sr", "Sr", "Sr", "O", "O", "O", "O", "O", "O", "O", "O", "O", "O", "O", "O", "Zr", "Zr", "Zr", "Zr", "Zr", "Zr", "O", "O", "O", "O", "O", "O", "Sr", "Sr", "Sr", "Sr", "Sr", "Sr", "O", "O", "O", "O", "O", "O", "O", "O", "O", "O", "O", "O", "Zr", "Zr", "Zr", "Zr", "Zr", "Zr", "O", "O", "O", "O", "O", "O", "Co", "Co", "Co", "Co", "Co", "Co", "Co", "Co", "Co", "Co", "Co", "Co", "Co", "Co", "Co", "Co", "Co", "Co", "Co", "Co", "Co", "Co", "Co", "Co", "Co", "Co", "Co", "Co", "Co", "Co", "Co", "Co", "Co", "Co", "Co", "Co", "Co", "Co", "Co", "Co", "Co", "Co", "Co", "Co", "Co", "Co", "Co", "Co", "Co", "Co", "Co", "Co", "Co", "Co", "Co", "Co", "Co", "Co", "Co", "Co", "Co", "Co", "Co", "Co", "Co", "Co", "Co", "Co", "Co", "Co", "Co", "Co", "Co", "Co", "Co", "Co", "Co", "Co", "Co", "Co"], "positions_angstrom": [[-2.788, 6.077, 5.641], [-8.565, 6.077, 5.641], [2.988, 6.077, 5.641], [-5.876, 8.989, 5.641], [-0.1, 3.165, 5.641], [-5.876, 3.165, 5.641], [-2.477, 8.567, 5.5], [-8.253, 8.567, 5.5], [-2.477, 2.742, 5.5], [-6.187, 5.655, 5.5], [5.365, 5.655, 5.5], [-0.411, 5.655, 5.5], [-4.083, 10.456, 7.201], [1.693, 4.632, 7.201], [-4.083, 4.632, 7.201], [-4.581, 7.544, 7.201], [1.195, 1.72, 7.201], [1.195, 7.544, 7.201], [-2.894, 8.767, 7.485], [2.882, 2.943, 7.485], [-2.894, 2.943, 7.485], [-5.77, 5.855, 7.485], [0.006, 0.031, 7.485], [0.006, 5.855, 7.485], [-1.654, 7.069, 7.846], [-7.43, 7.069, 7.846], [-1.654, 1.245, 7.846], [-7.01, 4.157, 7.846], [-7.01, 9.982, 7.846], [-1.234, 4.157, 7.846], [-8.642, 5.647, 9.599], [2.912, 5.667, 9.632], [-2.847, 5.684, 9.53], [-0.048, 8.565, 9.535], [-5.797, 8.59, 9.637], [-0.009, 2.803, 9.61], [-3.339, 8.839, 9.554], [2.455, 2.95, 9.619], [-3.392, 3.088, 9.611], [-5.301, 5.821, 9.6], [-11.094, 5.955, 9.616], [0.463, 5.891, 9.551], [-7.078, 4.232, 11.15], [-7.136, 10.103, 11.187], [-1.406, 4.309, 11.128], [-1.542, 7.183, 11.004], [-7.327, 7.15, 11.182], [-1.509, 1.409, 11.142], [-5.853, 5.803, 11.562], [-11.572, 5.774, 11.612], [-0.076, 5.821, 11.544], [-2.824, 8.67, 11.548], [2.915, 2.908, 11.626], [-2.818, 2.87, 11.56], [-4.514, 7.436, 11.744], [1.342, 1.556, 12.114], [1.359, 7.386, 11.81], [-4.175, 10.301, 11.796], [1.485, 4.456, 11.8], [-4.106, 4.632, 12.478], [-8.68, 8.78, 14.323], [-10.385, 10.448, 13.83], [-0.692, 6.444, 14.214], [-2.933, 5.849, 13.906], [-4.705, 7.604, 13.689], [-6.423, 9.368, 14.122], [-8.161, 11.124, 14.163], [-9.942, 12.882, 13.758], [-2.412, 8.172, 14.245], [-4.132, 10.02, 13.798], [-5.903, 11.668, 14.298], [-7.566, 13.43, 14.171], [2.238, 9.376, 14.168], [-0.135, 8.752, 14.163], [-1.823, 10.533, 14.148], [-3.563, 12.323, 13.902], [-5.265, 13.939, 13.876], [-12.715, 9.924, 14.104], [0.515, 11.058, 14.163], [-7.01, 7.046, 14.146], [-7.397, 8.318, 16.16], [-9.194, 10.09, 16.121], [-10.858, 11.793, 16.003], [-1.671, 5.403, 16.08], [-3.418, 7.121, 16.024], [-5.078, 8.888, 15.983], [-6.862, 10.643, 16.145], [-8.603, 12.425, 16.055], [-1.076, 7.742, 16.159], [-2.832, 9.502, 16.086], [-4.499, 11.203, 16.055], [-6.263, 13.018, 16.129], [-8.005, 14.744, 16.116], [1.243, 8.284, 16.038], [-0.505, 10.076, 16.111], [-2.231, 11.833, 16.078], [-3.983, 13.531, 16.048], [-11.449, 9.488, 16.009], [1.819, 10.64, 16.11], [-5.674, 6.591, 16.051], [-8.734, 8.769, 18.158], [-10.467, 10.517, 18.158], [-0.647, 6.44, 18.158], [-2.958, 5.857, 18.158], [-4.691, 7.604, 18.158], [-6.424, 9.352, 18.158], [-8.156, 11.099, 18.158], [-9.889, 12.846, 18.158], [-2.38, 8.187, 18.158], [-4.113, 9.934, 18.158], [-5.846, 11.682, 18.158], [-7.579, 13.429, 18.158], [2.241, 9.352, 18.158], [-0.07, 8.769, 18.158], [-1.803, 10.517, 18.158], [-3.535, 12.264, 18.158], [-5.268, 14.011, 18.158], [-12.777, 9.934, 18.158], [0.508, 11.099, 18.158], [-7.001, 7.022, 18.158], [-7.386, 8.381, 20.162], [-9.119, 10.128, 20.162], [-10.852, 11.876, 20.162], [-1.61, 5.469, 20.162], [-3.343, 7.216, 20.162], [-5.076, 8.964, 20.162], [-6.808, 10.711, 20.162], [-8.541, 12.458, 20.162], [-1.032, 7.799, 20.162], [-2.765, 9.546, 20.162], [-4.498, 11.293, 20.162], [-6.231, 13.04, 20.162], [-7.964, 14.788, 20.162], [1.278, 8.381, 20.162], [-0.455, 10.128, 20.162], [-2.188, 11.876, 20.162], [-3.92, 13.623, 20.162], [-11.429, 9.546, 20.162], [1.856, 10.711, 20.162], [-5.653, 6.634, 20.162]]}, "notes_on_the_results": {"warnings": ["The ceramic's top, from which the height is taken, is at its highest O, and 0.63 Å above the bare face's. Of the atoms in its outer 1 Å, 2 of 12 O have risen by 0.27 to 0.63 Å and 6 of 12 O have sunk by 0.13 to 0.31 Å. The rest have kept their heights within 0.1 Å."]}, "run_times": ["search of a film's placings with PET-MAD (140 atoms): 281 s on 16 vCPUs (AMD EPYC).", "r²SCAN+rVV10 relaxation of a slab (140 atoms): 581 s on 60 vCPUs (AMD EPYC).", "r²SCAN+rVV10 relaxation of a slab, 4 runs (60 to 80 atoms): 94 to 2,265 s each on 16 vCPUs (AMD EPYC, Intel Xeon).", "r²SCAN+rVV10 levels of a slab (140 atoms): 162 s on 60 vCPUs (Intel Xeon)."]}